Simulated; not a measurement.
{"formula": "Y2FeSi2", "space_group": "Immm", "property": "relaxed structure and formation energy", "method": {"name": "r²SCAN", "program": "dft", "known_error": "On magnetic metals in our tests, it missed measured formation enthalpies by 0.08 eV per atom and volumes by 2% on average. Its competing phases and elements may have used any of our builds. Put on one zero, their energies agreed within 0.13 meV per atom in nine of ten, but about one magnetic run in fifty ended in another state."}, "notes": ["A learned potential took the relaxation's first steps, and DFT finished it. No distortion of lower symmetry was looked for, except any that an order of spins or orbitals brings, so the crystal may be unstable against one.", "The hull is built from a list of measured and predicted phases of these elements, in the same method. Most of those were relaxed by a learned potential and then loosely by DFT, which in a few left the potential's cell as it was.", "In our tests the cohesive energies of 22 transition metals missed by 0.4 eV per atom on average, and a compound carries its elements' errors in proportion.", "The states at the Fermi level are averaged over about 0.1 eV.", "The formation energy is relative to hcp Y (ferromagnetic in r²SCAN, unlike the real metal; the moments lower that metal by about 40 meV per Y atom), ferromagnetic bcc Fe and diamond Si.", "r²SCAN puts the magnetic metals Cr, Fe and Co too low in energy beside many of their compounds, so one that has been made can seem unstable, most of all where that element is among its competing phases. In our tests, the formation energies of CoSb, Co₂P, Zr₂Co, HfCo₂, FeGe, FeSi and Cr₃Si lay about 0.1 to 0.2 eV per atom above measured ones, but those of Pt's alloys with Cr or Fe (CrPt₃, FePt, FePt₃ and Fe₃Pt) lay about as far below.", "r²SCAN can give a metal moments that are too large, or that the real one lacks, and can choose the wrong order."], "values": {"formation_energy_eV_per_atom": -0.655, "energy_above_hull_meV_per_atom": 65, "cohesive_energy_eV_per_atom": 5.1, "band_gap_eV": 0.0, "states_at_fermi_level_per_eV_per_atom": 0.46, "unenhanced_sommerfeld_coefficient_mJ_per_K2_per_mol_of_atoms": 1.08, "density_g_per_cm3": 4.9, "volume_Å3_per_atom": 19.63, "magnetic_order": "antiferromagnetic", "kind_of_order_is_decided_in_this_method": true, "net_moment_μB_per_formula_unit": 0.0, "dimensions_of_bonding": 3, "is_polar": false, "nearest_neighbours_Å": {"Fe–Si": 2.38, "Y–Si": 2.98}, "neighbours": {"Y": "6 Si (2 at 2.98 and 4 at 3.03 Å), 4 Fe (2 at 3.27 and 2 at 3.35 Å) and 5 Y (1 at 3.46 and 4 at 3.56 Å)", "Fe": "4 Si at 2.38 Å and 8 Y (4 at 3.27 and 4 at 3.35 Å)", "Si": "2 Fe at 2.38 Å, 1 Si at 2.58 Å and 6 Y (2 at 2.98 and 4 at 3.03 Å) [1 more Si at 2.98 Å]"}, "lowest_mixture_of_other_formulas": [{"formula": "YSi", "space_group": "Cmcm", "share_of_atoms": 0.8, "formation_energy_eV_per_atom": -0.9, "structure_is_from": "the Materials Project"}, {"formula": "Fe", "share_of_atoms": 0.2}], "energy_above_that_mixture_meV_per_atom": 65}, "structure": {"cell": {"a": 4.001, "b": 5.554, "c": 8.833}, "sites": [["Y", "4i", 0, 0, 0.3044], ["Fe", "2b", 0, 0.5, 0.5], ["Si", "4g", 0, 0.232, 0]], "relaxed_in": "r²SCAN", "before_relaxation": {"source": "a calculated one from the Alexandria database", "space_group": "Immm", "cell": {"a": 3.992, "b": 5.31, "c": 8.88}, "sites": [["Y", "4i", 0, 0, 0.3018], ["Fe", "2b", 0, 0.5, 0.5], ["Si", "4g", 0, 0.2404, 0]]}}, "notes_on_the_results": {"notes": ["Another structure of this formula, one from the Materials Project in space group C2/m, lies 42 meV per atom below the crystal. That structure has a formation energy of −0.697 eV per atom and 19.4 Å³ per atom, and is listed with 10 atoms in its primitive cell. On its own mesh of k-points, that structure's gap is zero in r²SCAN."]}, "run_times": {"relaxation_and_ground_state": ["The learned potential PET-OMat, first guess at the structure, which DFT may not use (5 atoms): 10 s on 4 vCPUs (AMD EPYC).", "r²SCAN single point, 9 runs: from 5 s (5 atoms, 480 k-points, light settings) to 19 s (5 atoms, 864 k-points, spin-polarised) on 4 vCPUs (Intel Xeon), summing to 95 s.", "r²SCAN single point, 8 runs (10 atoms, spin-polarised): from 7 s to 20 s (both of those: 288 k-points, light settings) on 16 vCPUs, summing to 93 s.", "r²SCAN relaxation, 2 runs (spin-polarised): 12 s (5 atoms, 480 k-points, 9 steps) and 14 s (10 atoms, 192 k-points, 5 steps) on 16 vCPUs (AMD EPYC).", "r²SCAN single point with band energies (10 atoms, 450 k-points, bands at 320 k-points, spin-polarised): 29 s on 16 vCPUs (AMD EPYC).", "Together these used 46 vCPU-minutes."]}}